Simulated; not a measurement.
{"formula": "La2Ir4ZnSi3", "space_group": "P-4m2", "property": "optical response and colour of a metal", "method": {"name": "r²SCAN", "program": "dft", "known_error": "In our tests on 21 metals, its reflectance near 633 nm missed the measured one by 4 percentage points in the median, but by 19 to 28 in copper, TiN and AuAl₂, and in an earlier test by 38 in VN."}, "notes": ["The spectrum is that of independent particles, without local fields or spin–orbit coupling. The free electrons' damping isn't calculated, but taken as 0.1 eV. The transitions between bands are smeared by 0.1 eV, and their lifetimes, which would smooth peaks and dips, are left out.", "A reflectance is a flat surface's at normal incidence, and the colour is that of its mirror reflection in daylight. They and ε are means over polarisations. The film is free-standing and has that mean ε, and the sunlight is AM1.5G. The sphere is far smaller than the wavelength, and a value for a range is a mean over photon energy. The dip is the lowest clear local minimum from 390 to 750 nm, and its place is only rough.", "r²SCAN misplaces the f levels of La, so the transitions from or to them are unreliable.", "The lowest plasmon is taken as the first energy at which ε₁ rises through zero with an ε₂ under 2, or under 5 if that zero is sharp. The strongest peak of energy loss can lie far higher. Over 8 eV ε₁ often grazes zero, so the plasmon can be many eV wide, and another zero could have counted. Its energy hasn't been tested against measurement."], "structure": {"cell": {"a": 4.193, "c": 10.105}, "sites": [["La", "2g", 0, 0.5, 0.2549], ["Ir", "1a", 0, 0, 0], ["Ir", "1b", 0.5, 0.5, 0], ["Ir", "2g", 0, 0.5, 0.6356], ["Zn", "1c", 0.5, 0.5, 0.5], ["Si", "1d", 0, 0, 0.5], ["Si", "2g", 0, 0.5, 0.8754]], "relaxed_in": "r²SCAN", "starting_structure": "a calculated one from the Alexandria database"}, "values": {"unscreened_plasma_energy_of_free_electrons_eV": 3.67, "least_unscreened_plasma_energy_over_polarisations_eV": 2.85, "polarisation_of_plasmon_and_onset": "across c", "lowest_plasmon_eV": 16.18, "interband_onset_eV": null, "reflectance_percent": {"450 nm": 45, "550 nm": 52, "633 nm": 53, "650 nm": 53}, "permittivity_at_633_nm": {"ε1": 3.6, "ε2": 21}, "dip_in_reflectance": {"wavelength_nm": 440, "reflectance_percent": 44}, "interband_ε2": {"0.5 eV": 38, "0.75 eV": 28, "1 eV": 27, "1.25 eV": 22, "1.5 eV": 24, "2 eV": 20, "3 eV": 15, "5 eV": 8.2}, "colour_CIELAB": {"L*": 77, "a*": -2, "b*": 5, "C*": 6}, "sunlight_absorbed_by_an_opaque_piece_percent": 46, "daylight_through_a_10_nm_film_percent": 22, "width_of_hyperbolic_range_eV": 0.0, "absorption_of_a_small_sphere_in_water_um2_per_um3": {"400 to 700 nm": 14, "700 to 1350 nm": 4.9}, "mean_interband_ε2_from_800_to_2500_nm": 27}, "ground_state": {"method": "r²SCAN", "program": "dft", "energy_above_hull_meV_per_atom": 7, "magnetic_order": "none"}, "notes_on_the_results": {"notes": ["The free electrons' plasma energy is 3.67 eV (4.0 across c and 2.8 along c). The plasmon is given for light polarised across c, where the crystal conducts best. That polarisation's ε₁ first rises through zero at 0.90 eV, but with an ε₂ of 19 that is too damped to count as a plasmon. The lowest zero that is sharp, or has little loss, is the plasmon at 16.18 eV.", "For light polarised across c, the ε₂ of the transitions between bands is already over 1 at 0.3 eV, the lowest energy that is looked at, so no onset is given. A clear window, in which it stays under 1 just above the plasmon, is looked for only where the plasmon lies under 5 eV.", "At 633 nm, by axis, ε is 7.2 + 22i across c and −3.6 + 17i along c. Depending on the polarisation, it reflects 52% across c and 55% along c, a contrast of 4 points by the unrounded values.", "The absorption of a small sphere of it in water has no strong, clear peak between 0.5 and 5 eV, but rises to 47 μm² per μm³ by 5 eV. The sphere's plasmon needs ε₁ near −3.5 and a small ε₂.", "From 5.52 eV to 6.48 eV, ε₁ is negative for one polarisation and positive for another, and that is the widest of several such stretches. But to count as hyperbolic it has to be larger in size than ε₂ in both, and no such range is 0.05 eV wide. Within that stretch it comes nearest at 5.76 eV, where ε is 0.66 + 7.1i across c and −0.79 + 8.3i along c."]}, "run_times": {"this_property": ["r²SCAN single point with independent-particle optics (10 atoms, 384 k-points, 192-point k-mesh for the optics, 157 bands, k·p interpolation between the k-points): 1.8 min on 4 vCPUs (AMD EPYC)."]}}